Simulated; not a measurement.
{"formula": "Ti2Ni2RhIrGa2", "space_group": "P-4m2", "property": "magnetic ground state among collinear orders", "method": {"name": "r²SCAN", "program": "dft", "known_error": "On insulators without a U in our tests, it told rightly whether a magnet has a net moment or is an antiferromagnet in 124 of 135, missed measured ordered moments by 0.4 μB on average, and gave an order to 9 of 22 that really have none. Its competing phases and elements may have used any of our builds. Put on one zero, their energies agreed within 0.13 meV per atom in nine of ten, but about one magnetic run in fifty ended in another state."}, "notes": ["The moments are spins alone, and a site's is that within a sphere whose radius is about 0.4 of its atom's shortest bond.", "A label such as Ni1 counts that element's sites, in the structure's order.", "The values with spin–orbit coupling rest on a further run, with no atom moved and the spins started along c. All the others leave it out."], "caution": "Some of these results are doubtful; see the notes after them.", "values": {"magnetic_order": "antiferromagnetic", "kind_of_order_is_decided_in_this_method": true, "net_moment_μB_per_formula_unit": 0.0, "site_moments_μB": {"Ti": [0.07, -0.07], "Ni1": [0.65, -0.65], "Ni2": [0.69, -0.69]}, "with_spin_orbit": {"sizes_of_spin_moments_μB": {"Ni": 0.67}}, "without_it_on_the_same_k_points": {"sizes_of_spin_moments_μB": {"Ni": 0.67}}, "list_of_orders": [{"order": "the ground state's order (spins opposed in half of the Ni1–Ni2 pairs at 4.24 Å and all of the Ni2–Ni2 pairs at 6.00 Å)", "energy_meV_per_magnetic_atom": -57}, {"order": "no moments", "energy_meV_per_magnetic_atom": 0}]}, "structure": {"cell": {"a": 4.243, "c": 5.994}, "sites": [["Ti", "2g", 0, 0.5, 0.2499], ["Ni", "1a", 0, 0, 0], ["Ni", "1c", 0.5, 0.5, 0.5], ["Rh", "1b", 0.5, 0.5, 0], ["Ir", "1d", 0, 0, 0.5], ["Ga", "2g", 0, 0.5, 0.7535]], "relaxed_in": "r²SCAN", "starting_structure": "a calculated one from the Open Quantum Materials Database"}, "ground_state": {"method": "r²SCAN", "program": "dft", "energy_above_hull_meV_per_atom": 39}, "notes_on_the_results": {"notes": ["By their coarse meshes of k-points, the list's energies can be several meV off.", "Spins are opposed in half of the Ni1–Ni2 pairs at 4.24 Å and in half of the Ni1–Ni1 pairs at 4.24 Å. The spins form alternating (101) layers, 3.5 Å apart. Only some starts reach its moments, and DFT often gives such a metal moments that the real one lacks, so this one's may not be real.", "This is the lowest state found from 16 collinear starts. The list's distances and energies, per Ni, are from rougher runs with fewer k-points, on one structure close to the final one. With the two compared states relaxed and with the full k-points, this state lies 53 meV per Ni below the state without moments.", "Calculated moments can open a gap as narrow as this crystal's in one that is really a metal, as r²SCAN's do in TaSe₂, though a real gap may also be wider."]}}